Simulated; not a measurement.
{"formula": "SeO2", "space_group": "P2_12_12_1", "property": "surface energy and band edges", "of": {"face": "(0 0 1)", "termination": "O, with Se at 0.51 Å beneath it as cut"}, "method": {"name": "r²SCAN+rVV10 on a slab, with HSE06 for the band edges that are marked so", "program": "dft", "known_error": "In our tests on ten faces, ionisation energies were on average 0.4 eV off in HSE06 and 0.8 in r²SCAN, and up to 1.1 and 1.7 too low (MgO), and seven faces' affinities 0.3 and 0.4 eV off on average, and up to 0.9 and 1.2; the surface energy is untested."}, "notes": ["The band edges are the crystal's own, and leave out the face's states in the gap.", "Layers, chains or molecules can stay where the learned potential left them, with forces under the limit, so the outer atoms' moves are unsure.", "The cut breaks 9.3 Se–O (1.86 Å) bonds per nm², for the two new faces together.", "The slab is bare and stoichiometric. A learned potential (PET-OMat) chose its cut and starting positions, from which r²SCAN+rVV10 relaxed it, with its middle held. A reconstruction may have been missed.", "The remaining notes are on the crystal's structure and ground state.", "The gap in r²SCAN+rVV10 is typically 20 to 30% too narrow, by our tests."], "caution": "The crystal's structure or ground state is in some doubt; see the notes after the results.", "values": {"surface_energy_J_per_m2": 0.51, "ionisation_energy_eV": 8.25, "electron_affinity_eV": 4.44, "ionisation_energy_hse06_eV": 8.9, "electron_affinity_hse06_eV": 4.09, "gap_at_face_eV": 3.32, "filled_surface_states_above_valence_top_eV": 0.49, "tensile_surface_stress_averaged_over_directions_N_per_m": 0.5, "outer_atoms_move_out_from_slab_middle_A": {"O": 0.06}}, "structure": {"cell": {"a": 4.285, "b": 4.993, "c": 8.026}, "sites": [["Se", "4a", 0.1718, 0.0676, 0.4024], ["O", "4a", 0.1959, 0.1971, 0.2174], ["O", "4a", 0.2203, 0.6386, 0.0334]], "relaxed_in": "r²SCAN+rVV10", "starting_structure": "a calculated one from the Alexandria database", "slab": {"atoms": 36, "thickness_A": 24.1, "surface_cell": {"a": 4.28, "b": 4.99, "gamma": 90.0}}}, "ground_state": {"method": "r²SCAN+rVV10", "program": "dft", "energy_above_hull_meV_per_atom": 20, "magnetic_order": "none"}, "notes_on_the_results": {"notes": ["Another cut of this face gives 0.46 J/m².", "The remaining notes are on the crystal's structure and ground state.", "The crystal lies 20 meV per atom above another structure of this formula, a measured one (COD 9008418) in space group P4_2/mbc."]}, "run_times": {"this_property": ["The learned potential PET-OMat, first guess at the structure, which DFT may not use (12 atoms): 9 s on 4 vCPUs (AMD EPYC).", "The learned potential PET-OMat, screening and relaxations of candidate slabs, 3 runs (at most 128 atoms): from 72 s (1 face) to 15 min (12 faces) on 16 vCPUs (AMD EPYC), summing to 17 min.", "r²SCAN+rVV10 relaxation in a fixed cell, 8 runs (cell with vacuum): from 20 s (24 atoms, 16 k-points, 8 steps) to 35 s (36 atoms, 16 k-points, 7 steps) on 16 vCPUs, summing to 3.5 min.", "r²SCAN+rVV10 single point, 8 runs (cell with vacuum): from 9 s (24 atoms, 25 k-points) to 32 s (60 atoms, 15 k-points) on 16 vCPUs, summing to 2.3 min.", "r²SCAN+rVV10 single point, 7 runs: from 7 s (12 atoms, 90 k-points) to 34 s (36 atoms, 6 k-points, cell with vacuum) on 4 vCPUs, summing to 2.0 min.", "r²SCAN+rVV10 single point with band energies, 4 runs (cell with vacuum): from 31 s (36 atoms, 25 k-points, bands at 33 k-points) to 54 s (60 atoms, 15 k-points, bands at 26 k-points) on 16 vCPUs (AMD EPYC), summing to 2.8 min.", "r²SCAN+rVV10 single point with band energies, 2 runs (12 atoms, bands at 1 k-point): 5 s (32 k-points) and 6 s (75 k-points) on 4 vCPUs (Intel Xeon).", "HSE06 single point with band energies (12 atoms, 32 k-points, bands at 6 k-points): 25 s on 16 vCPUs (AMD EPYC).", "HSE06 single point, 4 runs (cell with vacuum): from 20 s (24 atoms, 9 k-points) to 67 s (36 atoms, 6 k-points) on 16 vCPUs, summing to 2.8 min.", "Together these used 8.0 vCPU-hours.", "These runs were for 4 cuts of its faces together."]}}